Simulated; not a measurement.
{"series": "A free film of polar orthorhombic (Pca2₁) ZrO2 with (001) faces, 6 layers of cations thick, at its crystal's own lattice, with n × (OH⁻ added on the polarisation's positive face and H⁺ added on its negative one) in the cell", "what_changes": "the number n", "about": "These values are gathered from the members' own records, and the series may have further members that aren't given here. A pair of members is compared in the methods that have both. The methods disagree on it if two put it in opposite orders, each by more than any stated margin, and it's otherwise too close to tell if one is within that margin. Signs are counted likewise. A percentage is null where the mean size is within the margin. Agreement between methods doesn't show that they're right.", "quantities": [{"quantity": "the film's energy over the compound's usual crystal, against free H2O at 0 K, in meV per cation", "methods_and_checks": ["Single points, in VASP unless another code is named, on r²SCAN+rVV10 structures that the learned potential PET-MAD searched, at 0 K with static nuclei. One-shot HSE06 is HSE06's energy and levels on r²SCAN+rVV10's orbitals, without self-consistency. It hasn't been checked against measurements. A search with twice the effort, from another seed, found a lower form, by over 0.02 J/m², in 3 of 34 films with an ending or moved ions that keep their phase. The largest gain was 0.09 J/m², or 8% of their mean surface energy. The records give the forms so found, but a film with no such start may have missed as much."], "members": [{"member": "n = 1", "r²SCAN+rVV10": 427.4, "r²SCAN": 391.9, "PBEsol": 371.4, "LDA": 388.1, "one-shot HSE06": 388.9, "HSE06": 388.7}, {"member": "n = 2", "note": "It has left its phase, as it was cut, and its middle fits the monoclinic (P2₁/c) crystal.", "r²SCAN+rVV10": 159.0, "r²SCAN": 122.7, "PBEsol": 110.8, "LDA": 100.3, "one-shot HSE06": 122.8, "HSE06": 122.0}], "agreement": {"margin": 3.0, "all methods": {"on_each_member's_sign": {"agree": 2, "disagree": 0}, "on_each_pair's_order": {"agree": 1, "disagree": 0}}, "r²SCAN against r²SCAN+rVV10": {"on_each_member's_sign": {"agree": 2, "disagree": 0}, "on_each_pair's_order": {"agree": 1, "disagree": 0}, "mean_difference": -35.9, "mean_absolute_difference_as_percent_of_the_mean_size": 12.2, "mean_absolute_difference_in_changes_between_members_as_percent_of_their_mean_size": 0.3}, "PBEsol against r²SCAN+rVV10": {"on_each_member's_sign": {"agree": 2, "disagree": 0}, "on_each_pair's_order": {"agree": 1, "disagree": 0}, "mean_difference": -52.1, "mean_absolute_difference_as_percent_of_the_mean_size": 17.8, "mean_absolute_difference_in_changes_between_members_as_percent_of_their_mean_size": 2.9}, "LDA against r²SCAN+rVV10": {"on_each_member's_sign": {"agree": 2, "disagree": 0}, "on_each_pair's_order": {"agree": 1, "disagree": 0}, "mean_difference": -49.0, "mean_absolute_difference_as_percent_of_the_mean_size": 16.7, "mean_absolute_difference_in_changes_between_members_as_percent_of_their_mean_size": 7.2}, "one-shot HSE06 against r²SCAN+rVV10": {"on_each_member's_sign": {"agree": 2, "disagree": 0}, "on_each_pair's_order": {"agree": 1, "disagree": 0}, "mean_difference": -37.4, "mean_absolute_difference_as_percent_of_the_mean_size": 12.7, "mean_absolute_difference_in_changes_between_members_as_percent_of_their_mean_size": 0.9}, "HSE06 against r²SCAN+rVV10": {"on_each_member's_sign": {"agree": 2, "disagree": 0}, "on_each_pair's_order": {"agree": 1, "disagree": 0}, "mean_difference": -37.8, "mean_absolute_difference_as_percent_of_the_mean_size": 12.9, "mean_absolute_difference_in_changes_between_members_as_percent_of_their_mean_size": 0.6}}}, {"quantity": "the film's gap, in eV", "methods_and_checks": ["Single points, in VASP unless another code is named, on r²SCAN+rVV10 structures that the learned potential PET-MAD searched, at 0 K with static nuclei. One-shot HSE06 is HSE06's energy and levels on r²SCAN+rVV10's orbitals, without self-consistency. The crystals' ionisation energies in HSE06, one-shot or self-consistent, against 9 from photoemission on oxides and GaN: 7% off on average (our mark is 10%), and 3 are too large in size; the changes between them are 71% off (mark 50%), and 24 of 27 go the right way. This missed our marks. A search with twice the effort, from another seed, found a lower form, by over 0.02 J/m², in 3 of 34 films with an ending or moved ions that keep their phase. The largest gain was 0.09 J/m², or 8% of their mean surface energy. The records give the forms so found, but a film with no such start may have missed as much. With hydrogen on the faces, the levels depend on which of several nearly tied arrangements is lowest. In 33 of our first 94 watered films with several forms, those within 0.1 eV of each other differed by over 0.5 eV in the vacuum's step, and by up to 1.9 eV, or 30% of an ionisation energy. One-shot gaps are wider than self-consistent ones by 10% in TiO2, 32% in CeO2, and within 5% of them in our other compounds that had both."], "members": [{"member": "n = 1", "r²SCAN+rVV10": 3.63, "one-shot HSE06": 4.89, "HSE06": 4.85}, {"member": "n = 2", "note": "It has left its phase, as it was cut, and its middle fits the monoclinic (P2₁/c) crystal.", "r²SCAN+rVV10": 4.26, "one-shot HSE06": 5.46, "HSE06": 5.36}], "agreement": {"margin": 0.05, "all methods": {"on_each_member's_sign": {"agree": 2, "disagree": 0}, "on_each_pair's_order": {"agree": 1, "disagree": 0}}, "one-shot HSE06 against r²SCAN+rVV10": {"on_each_member's_sign": {"agree": 2, "disagree": 0}, "on_each_pair's_order": {"agree": 1, "disagree": 0}, "mean_difference": 1.23, "mean_absolute_difference_as_percent_of_the_mean_size": 31.2, "mean_absolute_difference_in_changes_between_members_as_percent_of_their_mean_size": 9.5}, "HSE06 against r²SCAN+rVV10": {"on_each_member's_sign": {"agree": 2, "disagree": 0}, "on_each_pair's_order": {"agree": 1, "disagree": 0}, "mean_difference": 1.16, "mean_absolute_difference_as_percent_of_the_mean_size": 29.4, "mean_absolute_difference_in_changes_between_members_as_percent_of_their_mean_size": 19.0}}}, {"quantity": "the vacuum's level beside the polarisation's negative face, over that beside its positive one, in eV", "methods_and_checks": ["Single points, in VASP unless another code is named, on r²SCAN+rVV10 structures that the learned potential PET-MAD searched, at 0 K with static nuclei. One-shot HSE06 is HSE06's energy and levels on r²SCAN+rVV10's orbitals, without self-consistency. It hasn't been checked against measurements. A search with twice the effort, from another seed, found a lower form, by over 0.02 J/m², in 3 of 34 films with an ending or moved ions that keep their phase. The largest gain was 0.09 J/m², or 8% of their mean surface energy. The records give the forms so found, but a film with no such start may have missed as much. With hydrogen on the faces, the levels depend on which of several nearly tied arrangements is lowest. In 33 of our first 94 watered films with several forms, those within 0.1 eV of each other differed by over 0.5 eV in the vacuum's step, and by up to 1.9 eV, or 30% of an ionisation energy."], "members": [{"member": "n = 1", "r²SCAN+rVV10": 0.04, "r²SCAN": 0.04, "PBEsol": 0.01, "LDA": 0.01}, {"member": "n = 2", "note": "It has left its phase, as it was cut, and its middle fits the monoclinic (P2₁/c) crystal.", "r²SCAN+rVV10": 0.0, "r²SCAN": 0.0, "PBEsol": 0.0, "LDA": 0.0}], "agreement": {"margin": 0.05, "all methods": {"on_each_member's_sign": {"agree": 0, "disagree": 0, "too_close_to_tell": 2}, "on_each_pair's_order": {"agree": 0, "disagree": 0, "too_close_to_tell": 1}}, "r²SCAN against r²SCAN+rVV10": {"on_each_member's_sign": {"agree": 0, "disagree": 0, "too_close_to_tell": 2}, "on_each_pair's_order": {"agree": 0, "disagree": 0, "too_close_to_tell": 1}, "mean_difference": 0.0, "mean_absolute_difference_as_percent_of_the_mean_size": null, "mean_absolute_difference_in_changes_between_members_as_percent_of_their_mean_size": null}, "PBEsol against r²SCAN+rVV10": {"on_each_member's_sign": {"agree": 0, "disagree": 0, "too_close_to_tell": 2}, "on_each_pair's_order": {"agree": 0, "disagree": 0, "too_close_to_tell": 1}, "mean_difference": -0.015, "mean_absolute_difference_as_percent_of_the_mean_size": null, "mean_absolute_difference_in_changes_between_members_as_percent_of_their_mean_size": null}, "LDA against r²SCAN+rVV10": {"on_each_member's_sign": {"agree": 0, "disagree": 0, "too_close_to_tell": 2}, "on_each_pair's_order": {"agree": 0, "disagree": 0, "too_close_to_tell": 1}, "mean_difference": -0.015, "mean_absolute_difference_as_percent_of_the_mean_size": null, "mean_absolute_difference_in_changes_between_members_as_percent_of_their_mean_size": null}}}]}